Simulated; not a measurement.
{"formula": "Sr2MgRh4Bi3", "space_group": "P-4m2", "property": "Bader charges", "method": {"name": "r²SCAN, with Bader's analysis of the density", "program": "our DFT code", "known_error": "In our tests on over 100 crystals, our DFT code's and VASP's mean charges of an element differed by 0.01 e in the median, and by about 0.3 e at most, in perchlorates, where our DFT code's match a calculation with all the electrons."}, "notes": ["Sites are numbered by element in the order of the structure's list, and are given only where an element's atoms differ by 0.05 e or more.", "A Bader charge is not an oxidation state: in a salt it's usually smaller, and in an alloy it also counts how the atoms share the space.", "Our own script averages the atoms' charges, and gives any maximum of the density on a bond between two like atoms of a non-metal or metalloid to those atoms.", "Electrons between the atoms, as in an electride, count as an atom's unless the density has a maximum there.", "The values leave out spin–orbit coupling."], "structure": {"cell": {"a": 4.49, "c": 11.392}, "sites": [["Sr", "2g", 0, 0.5, 0.2489], ["Mg", "1a", 0, 0, 0], ["Rh", "1c", 0.5, 0.5, 0.5], ["Rh", "1d", 0, 0, 0.5], ["Rh", "2g", 0, 0.5, 0.868], ["Bi", "1b", 0.5, 0.5, 0], ["Bi", "2g", 0, 0.5, 0.6328]], "relaxed_in": "r²SCAN", "starting_structure": "a calculated one from the Alexandria database"}, "values": {"mean_charges_e": {"Sr": 1.4, "Mg": 1.5, "Rh": -0.98, "Bi": -0.13}, "charges_of_unlike_sites_e": {"Rh1": -0.54, "Rh2": -0.55, "Rh3": -1.41, "Bi1": -0.3, "Bi2": -0.05}, "mean_basin_volumes_Å3": {"Sr": 19.3, "Mg": 7.0, "Rh": 25.6, "Bi": 27.2}}, "ground_state": {"method": "r²SCAN", "program": "our DFT code", "energy_above_hull_meV_per_atom": 62, "magnetic_order": "none"}, "run_times": {"this_property": ["Our DFT code, r²SCAN single point with Bader charges (10 atoms, 384 k-points): 47 s on 4 vCPUs (AMD EPYC)."]}}